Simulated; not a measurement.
{"formula": "YSc2Ga4", "space_group": "Immm", "property": "optical response and colour of a metal", "method": {"name": "r²SCAN", "program": "dft", "known_error": "In our tests on 21 metals, its reflectance near 633 nm missed the measured one by 4 percentage points in the median, but by 19 to 28 in copper, TiN and AuAl₂, and in an earlier test by 38 in VN."}, "notes": ["The spectrum is that of independent particles, without local fields or spin–orbit coupling. The free electrons' damping isn't calculated, but taken as 0.1 eV. The transitions between bands are smeared by 0.1 eV, and their lifetimes, which would smooth peaks and dips, are left out.", "A reflectance is a flat surface's at normal incidence, and the colour is that of its mirror reflection in daylight. They and ε are means over polarisations. The film is free-standing and has that mean ε, and the sunlight is AM1.5G. The sphere is far smaller than the wavelength, and a value for a range is a mean over photon energy.", "The lowest plasmon is taken as the first energy at which ε₁ rises through zero with an ε₂ under 2, or under 5 if that zero is sharp. The strongest peak of energy loss can lie far higher. Over 8 eV ε₁ often grazes zero, so the plasmon can be many eV wide, and another zero could have counted. Its energy hasn't been tested against measurement."], "structure": {"cell": {"a": 4.078, "b": 4.011, "c": 17.461}, "sites": [["Y", "2a", 0, 0, 0], ["Sc", "4j", 0.5, 0, 0.3143], ["Ga", "4i", 0, 0, 0.4301], ["Ga", "4j", 0.5, 0, 0.1525]], "relaxed_in": "r²SCAN", "starting_structure": "a calculated one from the Alexandria database"}, "values": {"unscreened_plasma_energy_of_free_electrons_eV": 3.18, "least_unscreened_plasma_energy_over_polarisations_eV": 2.43, "polarisation_of_plasmon_and_onset": "along b", "lowest_plasmon_eV": 14.1, "interband_onset_eV": null, "reflectance_percent": {"450 nm": 40, "550 nm": 45, "633 nm": 53, "650 nm": 54}, "permittivity_at_633_nm": {"ε1": -3.2, "ε2": 16}, "interband_ε2": {"0.5 eV": 35, "0.75 eV": 28, "1 eV": 24, "1.25 eV": 22, "1.5 eV": 28, "2 eV": 14, "3 eV": 9.3, "5 eV": 11}, "plasmonic_quality_−ε1/ε2_at_633_nm": 0.21, "colour_CIELAB": {"L*": 74, "a*": 3, "b*": 7, "C*": 8}, "sunlight_absorbed_by_an_opaque_piece_percent": 49, "daylight_through_a_10_nm_film_percent": 35, "width_of_hyperbolic_range_eV": 0.0, "absorption_of_a_small_sphere_in_water_um2_per_um3": {"400 to 700 nm": 19, "700 to 1350 nm": 5.6}, "mean_interband_ε2_from_800_to_2500_nm": 26}, "ground_state": {"method": "r²SCAN", "program": "dft", "energy_above_hull_meV_per_atom": 12, "magnetic_order": "none"}, "notes_on_the_results": {"notes": ["The free electrons' plasma energy is 3.18 eV (3.3 along a, 3.7 along b and 2.4 along c). The plasmon is given for light polarised along b, where the crystal conducts best. That polarisation's ε₁ first rises through zero at 0.79 eV, but with an ε₂ of 24 that is too damped to count as a plasmon. The lowest zero that is sharp, or has little loss, is the plasmon at 14.10 eV.", "Up to 8 eV, the mean ε₂ of the transitions between bands has local peaks of 28 at 1.5 eV and 13 at 4.0 eV. For light polarised along b, the ε₂ of the transitions between bands is already over 1 at 0.3 eV, the lowest energy that is looked at, so no onset is given. A clear window, in which it stays under 1 just above the plasmon, is looked for only where the plasmon lies under 5 eV.", "At 633 nm, by axis, ε is 3.0 + 12i along a, −3.9 + 15i along b and −8.8 + 19i along c. Depending on the polarisation, it reflects 42% along a, 55% along b and 63% along c, a contrast of 22 points by the unrounded values.", "The absorption of a small sphere of it in water has no strong, clear peak between 0.5 and 5 eV, but rises to 46 μm² per μm³ by 5 eV. The sphere's plasmon needs ε₁ near −3.5 and a small ε₂.", "From 1.50 eV to 2.71 eV, ε₁ is negative for one polarisation and positive for another, and that is the widest of several such stretches. But to count as hyperbolic it has to be larger in size than ε₂ in both, and no such range is 0.05 eV wide. Within that stretch it comes nearest at 2.13 eV, where ε is 3.8 + 11i along a, −2.3 + 13i along b and −4.8 + 13i along c."]}, "run_times": {"this_property": ["r²SCAN single point with independent-particle optics (7 atoms, 432 k-points, 108-point k-mesh for the optics, 101 bands, k·p interpolation between the k-points): 60 s on 4 vCPUs (AMD EPYC)."]}}